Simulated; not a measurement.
{"formula": "La2Pt4Al3", "space_group": "Cmce", "property": "relaxed structure and formation energy", "method": {"name": "r²SCAN", "program": "our DFT code", "known_error": "On alloys and other crystals with few anions or none in our tests, it missed measured formation enthalpies by 0.05 eV per atom and volumes by 1.5% on average. Its competing phases and elements may have used any of our builds. Put on one zero, their energies agreed within 0.13 meV per atom in nine of ten, but about one magnetic run in fifty ended in another state."}, "notes": ["A learned potential took the relaxation's first steps, and DFT finished it. No distortion of lower symmetry was looked for, except any that an order of spins or orbitals brings, so the crystal may be unstable against one.", "The values with spin–orbit coupling rest on a further run, with no atom moved. All the others leave it out. In our tests on six compounds, our DFT code and VASP differed by 0.01 eV per atom on average in the coupling's effect on the formation energy.", "The hull is built from a list of measured and predicted phases of these elements, in the same method. Most of those were relaxed by a learned potential and then loosely by DFT, which in a few left the potential's cell as it was.", "In our tests the cohesive energies of 22 transition metals missed by 0.4 eV per atom on average, and a compound carries its elements' errors in proportion.", "The states at the Fermi level are averaged over about 0.1 eV.", "A label such as Pt1 counts that element's sites, in the structure's order.", "The formation energy is relative to double hcp La, fcc Pt and fcc Al.", "Our list of phases has no other structure of this formula, so none was compared."], "structure": {"cell": {"a": 5.753, "b": 15.894, "c": 7.511}, "sites": [["La", "8f", 0, 0.1067, 0.409], ["Pt", "8e", 0.25, 0.4359, 0.25], ["Pt", "8f", 0, 0.1838, 0.0244], ["Al", "4a", 0, 0, 0], ["Al", "8e", 0.25, 0.2722, 0.25]], "relaxed_in": "r²SCAN", "before_relaxation": {"source": "a calculated one from the Alexandria database", "space_group": "Cmce", "cell": {"a": 5.774, "b": 15.901, "c": 7.57}, "sites": [["La", "8f", 0, 0.1069, 0.4091], ["Pt", "8e", 0.25, 0.4365, 0.25], ["Pt", "8f", 0, 0.1837, 0.0256], ["Al", "4a", 0, 0, 0], ["Al", "8e", 0.25, 0.2724, 0.25]]}}, "values": {"formation_energy_eV_per_atom": -1.161, "energy_above_hull_meV_per_atom": 56, "cohesive_energy_eV_per_atom": 5.76, "band_gap_eV": 0.0, "states_at_fermi_level_per_eV_per_atom": 0.47, "unenhanced_sommerfeld_coefficient_mJ_per_K2_per_mol_of_atoms": 1.12, "density_g_per_cm3": 11.02, "volume_Å3_per_atom": 19.08, "magnetic_order": "none", "formation_energy_with_spin_orbit_eV_per_atom": -1.14, "band_gap_with_spin_orbit_eV": 0.0, "states_at_fermi_level_with_spin_orbit_per_eV_per_atom": 0.46, "dimensions_of_bonding": 3, "is_polar": false, "nearest_neighbours_Å": {"Pt–Al": 2.58, "La–Pt": 3.01}, "neighbours": {"La": "8 Pt at 3.01 to 3.44 Å, 7 Al (2 at 3.23, 2 at 3.41 and 3 at 3.51 Å) and 3 La (1 at 3.66 and 2 at 3.74 Å)", "Pt1": "3 Al (2 at 2.58 and 1 at 2.60 Å), 4 Pt (2 at 2.88 and 2 at 3.15 Å) and 4 La (2 at 3.01 and 2 at 3.30 Å)", "Pt2": "5 Al (2 at 2.61, 2 at 2.63 and 1 at 2.93 Å), 4 La (1 at 3.14, 2 at 3.17 and 1 at 3.44 Å) and 2 Pt at 3.15 Å", "Al1": "6 Pt (4 at 2.58 and 2 at 2.93 Å) and 6 La (4 at 3.41 and 2 at 3.51 Å) [icosahedron]", "Al2": "5 Pt (1 at 2.60, 2 at 2.61 and 2 at 2.63 Å), 2 Al at 2.88 Å and 4 La (2 at 3.23 and 2 at 3.51 Å)"}, "lowest_mixture_of_other_formulas": [{"formula": "LaPt2Al2", "space_group": "I4/mmm", "share_of_atoms": 0.556, "formation_energy_eV_per_atom": -1.206, "structure_is_from": "Alexandria"}, {"formula": "LaPt2Al", "space_group": "Pnma", "share_of_atoms": 0.444, "formation_energy_eV_per_atom": -1.23, "structure_is_from": "OQMD"}], "energy_above_that_mixture_meV_per_atom": 56}, "notes_on_the_results": {"notes": ["The relaxed crystal is itself among the listed phases, one from Alexandria.", "No lower state came from starting with parallel or opposed spins."]}, "run_times": {"relaxation_and_ground_state": ["The learned potential PET-MAD, first guess at the structure, which DFT may not use (18 atoms): 16 s on 4 vCPUs (AMD EPYC).", "Our DFT code, r²SCAN single point, 2 runs (18 atoms): 17 s (96 k-points, light settings) and 35 s (36 k-points, spin-polarised) on 4 vCPUs (Intel Xeon).", "Our DFT code, r²SCAN single point, 9 runs: from 10 s (18 atoms, 320 k-points) to 21 s (36 atoms, 48 k-points, spin-polarised, light settings) on 16 vCPUs, summing to 2.2 min.", "Our DFT code, r²SCAN relaxation (18 atoms, 120 k-points, 5 steps): 13 s on 16 vCPUs (AMD EPYC).", "Our DFT code, r²SCAN single point with band energies (18 atoms, 144 k-points, bands at 134 k-points): 26 s on 16 vCPUs (AMD EPYC).", "Our DFT code, r²SCAN single point with density of states (18 atoms, 72 k-points, 576-point k-mesh for the density of states): 13 s on 16 vCPUs (AMD EPYC).", "Our DFT code, r²SCAN+SOC single point with density of states (18 atoms, 72 k-points, 576-point k-mesh for the density of states): 61 s on 16 vCPUs (AMD EPYC).", "Together these used 70 vCPU-minutes."]}}